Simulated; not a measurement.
{"formula": "SrAs", "space_group": "P-62m", "property": "self-trapping of a carrier as a small polaron", "of": {"carrier": "hole"}, "method": {"name": "r²SCAN+rVV10 supercell at one k-point, searched from several distortions in PBEsol, with the carrier's self-interaction avoided by taking its energy from an orbital of the distorted, neutral cell and its forces from a run with a twentieth of it, and corrected for the cell's size", "program": "VASP 6.6.1, with our DFT code for the permittivities, and pydefect 0.10.1 for the correction", "known_error": "In 34 cases in oxides and halides, of which only three were free holes, it agreed with measurement on whether a carrier traps itself."}, "caution": "Some of these results are doubtful; see the notes after them.", "structure": {"cell": {"a": 8.268, "c": 6.188}, "sites": [["Sr", "3f", 0.3116, 0, 0], ["Sr", "3g", 0.646, 0, 0.5], ["As", "2e", 0, 0, 0.298], ["As", "4h", "1/3", "2/3", 0.2076]], "relaxed_in": "r²SCAN+rVV10", "starting_structure": "a calculated one from the Materials Project"}, "values": {"trapping_energy_eV": null}, "ground_state": {"method": "r²SCAN+rVV10", "program": "our DFT code", "energy_above_hull_meV_per_atom": 0, "magnetic_order": "none"}, "notes_on_the_results": {"notes": ["The supercell has 48 atoms, and its images lie 10.3 Å apart. In that cell, at one mean-value k-point, away from Γ, VASP relaxed seven starting distortions with PBEsol, and then with r²SCAN+rVV10 the two lowest that stayed localised. In r²SCAN+rVV10, at that k-point, the undistorted cell's highest filled orbital is 81% on As and 19% on Sr, counting only what lies within spheres about the atoms. The hole's level is the energy of the highest filled orbital of the distorted, neutral cell.", "Self-trapping energy: not settled, since from one starting structure its level reached the other band edge, which a semilocal gap puts too near, and the method can't follow it there.", "In the lowest localised structure that was reached in PBEsol, by a relaxation that didn't finish, the hole costs 0.48 eV more than a free one at the valence-band top, and its level lies 0.10 eV above that edge. That energy includes anything that the crystal would gain by the same distortion without the hole. These numbers, and the structure below, are only for information and may be wrong.", "The carrier is shared by two As that were already bonded, and hold 23% of its orbital each. Their bond shortens from 2.46 to 2.33 Å. The first As's 6 bonds to Sr, of 3.16 to 3.19 Å, lengthen by between 0.11 and 0.14 Å.", "These energies already include pydefect's correction for the cell's small size, mostly for the ions' polarisation beyond it. It lowers the hole's energy by 0.08 eV and deepens its level by 0.16 eV, but those parts depend on the supercell. The correction uses a high-frequency permittivity of 6.0 to 10.0 by axis, and a static permittivity of 9.4 to 15.6 by axis.", "The remaining notes are on the crystal's structure and ground state.", "In r²SCAN+rVV10, a gap as narrow as this crystal's is often half the real one, or less."]}, "run_times": {"this_property": ["Our DFT code, r²SCAN single point, 2 runs (12 atoms): 14 s (36 k-points) and 22 s (150 k-points) on 4 vCPUs (AMD EPYC).", "Our DFT code, r²SCAN single point with band energies (12 atoms, 80 k-points, bands at 64 k-points): 15 s on 16 vCPUs (AMD EPYC).", "Our DFT code, r²SCAN single point with band energies, 2 runs (12 atoms, 80 k-points): 16 s (bands at 6 k-points) and 21 s (bands at 12 k-points) on 4 vCPUs (AMD EPYC).", "Our DFT code, r²SCAN DFPT Γ-point phonons, permittivity and Born charges with their ground state (12 atoms, 80 k-points, 252-point k-mesh for the density and further k-points of its own for the field's response): 2.8 min on 16 vCPUs (AMD EPYC).", "pydefect, finite-size charge corrections, 7 runs: 2 to 3 s each on 4 vCPUs (AMD EPYC), summing to 19 s."]}}